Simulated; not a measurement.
{"formula": "ThCuIn", "space_group": "F-43m", "property": "optical response and colour of a metal", "method": {"name": "r²SCAN", "program": "dft", "known_error": "In our tests on 21 metals, its reflectance near 633 nm missed the measured one by 4 percentage points in the median, but by 19 to 28 in copper, TiN and AuAl₂, and in an earlier test by 38 in VN."}, "notes": ["The spectrum is that of independent particles, without local fields or spin–orbit coupling. The free electrons' damping isn't calculated, but taken as 0.1 eV. The transitions between bands are smeared by 0.1 eV, and their lifetimes, which would smooth peaks and dips, are left out.", "A reflectance is a flat surface's at normal incidence, and the colour is that of its mirror reflection in daylight. They and ε are means over polarisations. The film is free-standing and has that mean ε, and the sunlight is AM1.5G. The sphere is far smaller than the wavelength, and a value for a range is a mean over photon energy.", "r²SCAN puts the filled d bands of Cu too high, so any transitions from them begin too low, in a true metal by some tenths of an eV."], "caution": "Some of these results are doubtful; see the notes after them.", "values": {"unscreened_plasma_energy_of_free_electrons_eV": null, "lowest_plasmon_eV": null, "interband_onset_eV": null, "reflectance_percent": {"450 nm": 44, "550 nm": 50, "633 nm": 50, "650 nm": 51}, "permittivity_at_633_nm": {"ε1": 3.9, "ε2": 19}, "interband_ε2": {"0.5 eV": 32, "0.75 eV": 27, "1 eV": 24, "1.25 eV": 23, "1.5 eV": 26, "2 eV": 18, "3 eV": 14, "5 eV": 8.4}, "colour_CIELAB": {"L*": 76, "a*": -3, "b*": 4, "C*": 5}, "sunlight_absorbed_by_an_opaque_piece_percent": 49, "daylight_through_a_10_nm_film_percent": 24, "absorption_of_a_small_sphere_in_water_um2_per_um3": {"400 to 700 nm": 14, "700 to 1350 nm": 4.2}, "mean_interband_ε2_from_800_to_2500_nm": 26}, "structure": {"cell": {"a": 6.655}, "sites": [["Th", "4a", 0, 0, 0], ["Cu", "4c", 0.25, 0.25, 0.25], ["In", "4b", 0.5, 0.5, 0.5]], "relaxed_in": "r²SCAN", "starting_structure": "a calculated one from the Open Quantum Materials Database"}, "ground_state": {"method": "r²SCAN", "program": "dft", "energy_above_hull_meV_per_atom": 0, "magnetic_order": "none"}, "notes_on_the_results": {"notes": ["In this method it is a semimetal, whose few free carriers depend on how the Fermi level is smeared. Their plasma energy comes out about 1.3 eV, which is too rough to count as a value, and the plasmon gets none either.", "Up to 8 eV, the mean ε₂ of the transitions between bands has local peaks of 18 at 3.8 eV, 12 at 4.8 eV and 10 at 6.5 eV. It is already over 1 at 0.3 eV, the lowest energy that is looked at, so no onset is given.", "Between 0.5 and 5 eV, a small sphere of it in water absorbs with its most prominent peak at 4.36 eV, where its cross-section for each volume is 49 μm² per μm³ and ε is −1.2 + 8.9i. By 5 eV that cross-section has risen further, to 63. The sphere's plasmon needs ε₁ near −3.5 and a small ε₂."]}, "run_times": {"this_property": ["r²SCAN single point with independent-particle optics (3 atoms, 9×9×9 k-mesh, 57 bands, k·p interpolation between the k-points): 31 s on 4 vCPUs (Intel Xeon)."]}}